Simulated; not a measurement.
{"material": "amorphous Sb₄₂Ge₂₂Se₃₆", "family": "infrared chalcogenide glasses", "design": {"base": "Sb", "second": "Se", "second_percent": 36, "third": "Ge", "third_percent": 22, "fourth": null, "fourth_percent": 0}, "nominal_atomic_percent": {"Ge": 22.0, "Sb": 42.0, "Se": 36.0}, "method": "A learned potential (a NEP) cooled 6 melts of about 100 atoms (starting temperature 1200 K) at 0.7 K/ps, under 0.3 GPa, and another, PET-MAD, annealed them. r²SCAN+rVV10 then relaxed each glass's atoms and volume at 0 K. The melts were cooled under a load, which was chosen to bring six trial glasses near their measured densities. So fast a quench leaves more disorder than a real glass has, and the composition may really crystallise or unmix. The cells were relaxed in r²SCAN+rVV10 at one k-point, without spin, first by VASP and then more tightly by our DFT code, which moved a cell's atoms by up to 0.20 Å. The density, the neighbours, the spectrum and HSE06's levels are our DFT code's, of the cells as it left them. The moduli, the formation energy and any dielectric constant are VASP's, of the cells as VASP had left them. A cell counts as relaxed if no force is over 0.15 eV/Å. A learned potential proposes how the ions follow a strain or a field, and directions in which it slides are pinned. That can leave one cell's modulus a fifth too high. The moduli are Voigt's averages, an upper bound. Neighbours are counted within 0.4 Å of the sum of their covalent radii but not across four-membered rings, and their means are over the atoms. The mean bond length averages each kind of bond's median. The formation energy is from the elements' crystals and molecules, whose runs had their own cutoff and k-meshes, with no correction. The electrons' responses are plain r²SCAN's. The spectrum is our DFT code's, of independent electrons on a 2×2×2 mesh, with the empty bands raised by HSE06's shift. Tauc's line is fitted where α is 100,000 to 400,000 per cm. The index is at 1550 nm, from that spectrum alone. The index leaves out the defects' absorption, below the Tauc gap or under 0.25 eV in r²SCAN. A nearly gapless cell's index can be a fifth from the others'. In plain r²SCAN the mean gap of the cells is 0.39 eV at Γ, but 0.13 eV on the spectrum's mesh, so a gap at Γ can overstate a cell's band gap.", "check_against_measurements": {"summary": "Against measurements on chalcogenide films and glasses, this method's mean error, and its root-mean-square error in a change, were: density 3% low and 4% (32 cases, and 1 with no value); Young's modulus 14% low and 20% (32 cases); index 7% high and 11% (18 cases); dielectric constant κ 4% high and 24% (8 cases, and 2 with no value); Tauc gap 22% low and 29% (27 cases). Over amorphous materials of all sorts, they were 1% high and 2% for 50 bond lengths, and 1% high and 13% for 53 coordination numbers. Between like materials the Tauc gap did no better than predicting no change. There were too few cases to judge dielectric constant κ. No formation energy or thermal conductivity was compared. The check didn't have our DFT code's relaxation, spectra and levels, so the errors with those are untested.", "properties": {"density": {"bar": "met", "least_change_taken_as_resolved": "10%"}, "Young's modulus": {"bar": "missed, with an error in a change of 20%, against a bar of 13% and 44% for predicting no change", "least_change_taken_as_resolved": "22%"}, "refractive index": {"bar": "missed, with an error in a change of 11%, against a bar of 3.5% and 22% for predicting no change", "least_change_taken_as_resolved": "13%"}, "mean bond length": {"bar": "missed, with an error in a change of 2.7% among films, against a bar of 2% and 22% for predicting no change", "least_change_taken_as_resolved": "4%"}, "mean coordination number": {"bar": "missed, with an error in a change of 13% (15% among films), against a bar of 10% and 69% for predicting no change", "least_change_taken_as_resolved": "17%"}}, "failed": {"Tauc gap, between like materials": "an error in a change of 29%, against a bar of 9% and 24% for predicting no change"}}, "density_g_per_cm3": {"mean": 5.406, "standard_error": 0.019, "cells": 6}, "youngs_modulus_gpa": null, "refractive_index": {"mean": 4.496, "standard_error": 0.104, "cells": 6}, "tauc_gap_ev": {"mean": 0.456, "standard_error": 0.093, "cells": 6}, "mean_coordination": {"mean": 2.94, "standard_error": 0.009, "cells": 6}, "mean_bond_length_angstrom": {"mean": 2.647, "standard_error": 0.002, "cells": 6}, "formation_energy_ev_per_atom": {"mean": -0.042, "standard_error": 0.003, "cells": 6}, "reuss_lower_bound_on_youngs_modulus_gpa": null, "neighbours": {"Ge": {"Ge": {"number": 0.697, "median_distance_angstrom": 2.507}, "Sb": {"number": 1.159, "median_distance_angstrom": 2.7}, "Se": {"number": 1.97, "median_distance_angstrom": 2.416}}, "Sb": {"Ge": {"number": 0.607, "median_distance_angstrom": 2.7}, "Sb": {"number": 1.762, "median_distance_angstrom": 2.913}, "Se": {"number": 0.798, "median_distance_angstrom": 2.643}}, "Se": {"Ge": {"number": 1.204, "median_distance_angstrom": 2.416}, "Sb": {"number": 0.931, "median_distance_angstrom": 2.643}}}, "spectrum": {"note": "Near and below the gap it includes the defect states that so fast a quench leaves. There one cell's transition can dominate, and so coarse a mesh can exaggerate it. Points that those lowest transitions dominate are left out.", "photon_energy_ev": [1.0, 1.5, 2.0, 2.5, 3.0, 3.5], "epsilon_2": [8.284, 11.309, 13.968, 15.753, 16.165, 15.354]}, "each_cells_hse06_gap_between_levels_at_gamma_ev": [0.521, 0.454, 0.581, 0.461, 0.663, 0.745], "hse06_shift_of_the_spectrum_ev": 0.248, "each_cells_refractive_index": [4.321, 4.56, 4.306, 4.389, 4.464, 4.959], "notes_on_the_results": {"why_null": "Values of youngs_modulus_gpa and reuss_lower_bound_on_youngs_modulus_gpa that aren't known to be sound are left out.", "remarks": ["Cell 1 gave no response to a field. As VASP had left it, its Born charges missed their sum rule by over 0.1 e an atom, as a stalled run's can, and it is left out.", "Cell 2 gave no response to a field. As VASP had left it, its gap in r²SCAN is under 0.25 eV, which is too narrow for a finite field.", "Cell 3 gave no response to a field. As VASP had left it, its gap in r²SCAN is under 0.25 eV, which is too narrow for a finite field.", "Cell 4 gave no response to a field. As VASP had left it, its gap in r²SCAN is under 0.25 eV, which is too narrow for a finite field.", "HSE06's highest filled and lowest empty levels at Γ may be a defect's.", "HSE06's shift is how much further apart it puts the six levels on each side of the gap, on average, than r²SCAN does.", "Tauc's line is fitted to the cells' mean r²SCAN spectrum of independent electrons, raised by HSE06's shift, where α is 100,000 to 400,000 cm⁻¹.", "The cells that have a spectrum have a mean density of 5.406 g/cm³.", "These cells' mean spectrum absorbs at the index's wavelength (α is about 60,000 cm⁻¹), so that figure is the real part."]}, "run_times": ["melt and quench on a learned NEP in LAMMPS, and an anneal on PET-MAD-S 1.6, 6 runs (100 atoms): 1,089 to 1,386 s each on 4 vCPUs (AMD EPYC, Intel Xeon).", "r²SCAN+rVV10 relaxation in our DFT code, 6 runs (100 atoms): 88 to 131 s each on 8 vCPUs (AMD EPYC).", "r²SCAN optical spectrum and HSE06 levels in our DFT code, 6 runs (100 atoms): 113 to 427 s each on 16 vCPUs (AMD EPYC, Intel Xeon)."]}